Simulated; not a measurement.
{"formula": "BiCuPdTe3", "space_group": "P2_12_12_1", "property": "relaxed structure and formation energy", "method": {"name": "r²SCAN+rVV10", "program": "dft"}, "notes": ["A learned potential took the relaxation's first steps, and DFT finished it. No distortion of lower symmetry was looked for, except any that an order of spins or orbitals brings, so the crystal may be unstable against one.", "The values with spin–orbit coupling rest on a further run, with no atom moved. All the others leave it out. In our tests on four compounds of Pb, formation energies lay 0.12 eV per atom below measured enthalpies on average without the coupling, and 0.03 below with it.", "The hull is built from a list of measured and predicted phases of these elements, in the same method. Most of those were relaxed by a learned potential and then loosely by DFT, which in a few left the potential's cell as it was.", "In our tests the cohesive energies of 22 transition metals missed by 0.4 eV per atom on average, and a compound carries its elements' errors in proportion.", "Without spin–orbit coupling, which lowers free atoms of Tl, Pb, Bi and Po, the cohesive energy is too high.", "A label such as Te1 counts that element's sites, in the structure's order.", "Our list of phases has no other structure of this formula, so none was compared.", "Its band edges weren't searched for again with spin–orbit coupling, so its gap with that may be too wide. Its two gaps alone don't show whether spin–orbit coupling has inverted the bands.", "r²SCAN+rVV10 puts Cu's and Ag's filled d levels too high, so such a compound's gap is typically 0.6 to 1.1 eV too narrow, and can close.", "With spin–orbit coupling a gap in r²SCAN+rVV10 is usually too narrow, unless the bands are inverted, so it needn't be nearer the real one than the gap without."], "caution": "Some of these results are doubtful; see the notes after them.", "structure": {"cell": {"a": 5.265, "b": 8.481, "c": 14.437}, "sites": [["Bi", "4a", 0.1273, 0.1084, 0.141], ["Cu", "4a", 0.0365, 0.0989, 0.4429], ["Pd", "4a", 0.0011, 0.6425, 0.752], ["Te", "4a", 0.2286, 0.1541, 0.9114], ["Te", "4a", 0.2373, 0.64, 0.9144], ["Te", "4a", 0.2442, 0.6066, 0.2005]], "relaxed_in": "r²SCAN+rVV10", "before_relaxation": {"source": "a calculated one from the Open Quantum Materials Database", "space_group": "P2_12_12_1", "cell": {"a": 5.352, "b": 8.613, "c": 14.469}, "sites": [["Bi", "4a", 0.1277, 0.1209, 0.1408], ["Cu", "4a", 0.0358, 0.1078, 0.4428], ["Pd", "4a", 0.0079, 0.6385, 0.7501], ["Te", "4a", 0.2318, 0.1456, 0.9122], ["Te", "4a", 0.2424, 0.6321, 0.9128], ["Te", "4a", 0.2484, 0.614, 0.2011]]}}, "values": {"formation_energy_eV_per_atom": -0.224, "energy_above_hull_meV_per_atom": 41, "cohesive_energy_eV_per_atom": 3.33, "band_gap_eV": 0.39, "gap_is_direct": false, "least_direct_gap_eV": 0.57, "density_g_per_cm3": 7.85, "volume_Å3_per_atom": 26.86, "magnetic_order": "none", "formation_energy_with_spin_orbit_eV_per_atom": -0.194, "band_gap_with_spin_orbit_eV": 0.18, "least_direct_gap_with_spin_orbit_eV": 0.34, "dimensions_of_bonding": 3, "is_polar": false, "nearest_neighbours_Å": {"Cu–Te": 2.52, "Pd–Te": 2.61, "Bi–Te": 3.01}, "neighbours": {"Bi": "4 Te (2 at 3.01, 1 at 3.05 and 1 at 3.38 Å) and 2 Pd at 3.28 and 3.30 Å [BiTe₄, all to one side, with angles of 75 to 148°; 2 more Te at 3.83 to 3.92 Å]", "Cu": "4 Te (1 at 2.52, 2 at 2.54 and 1 at 2.55 Å) [CuTe₄, with angles of 97 to 123°]", "Pd": "4 Te (2 at 2.61 and 2 at 2.65 Å) and 2 Bi at 3.28 and 3.30 Å [PdTe₄ square]", "Te1": "1 Cu at 2.52 Å, 1 Pd at 2.65 Å (Cu–Te–Pd 111°) and 2 Bi at 3.01 and 3.38 Å", "Te2": "2 Cu at 2.54 and 2.55 Å, 1 Pd at 2.65 Å and 1 Bi at 3.05 Å", "Te3": "1 Cu at 2.54 Å, 2 Pd at 2.61 Å and 1 Bi at 3.01 Å"}, "shortest_distances_of_other_pairs_Å": {"Bi–Cu": 3.8}, "lowest_mixture_of_other_formulas": [{"formula": "PdTe2", "space_group": "P-3m1", "share_of_atoms": 0.4, "formation_energy_eV_per_atom": -0.349, "structure_is_from": "the Materials Project"}, {"formula": "Bi2Te3", "space_group": "R-3m", "share_of_atoms": 0.333, "formation_energy_eV_per_atom": -0.268, "structure_is_from": "the Materials Project"}, {"formula": "Cu", "share_of_atoms": 0.167}, {"formula": "BiPdTe", "space_group": "P2_13", "share_of_atoms": 0.1, "formation_energy_eV_per_atom": -0.362, "structure_is_from": "the Materials Project"}], "energy_above_that_mixture_meV_per_atom": 41}, "notes_on_the_results": {"notes": ["With a gap as narrow as this crystal's, r²SCAN+rVV10 can put the wrong valley lowest, as it does in Ge.", "Through its 4 Te, Bi shares edges with 2 Pd, and corners with 2 Bi (Bi–Te–Bi 116°), 5 Cu and 1 Pd. Through its 4 Te, Cu shares corners with 5 Bi, 2 Cu (Cu–Te–Cu 105°) and 5 Pd. Through its 4 Te, Pd shares edges with 2 Bi, and corners with 1 Bi, 5 Cu and 2 Pd (Pd–Te–Pd 109°).", "The formation energy is relative to rhombohedral Bi, fcc Cu, fcc Pd (ferromagnetic in r²SCAN+rVV10, unlike the real metal; the moments lower that metal by about 10 meV per Pd atom) and trigonal Te.", "No moments survive from a start with parallel spins.", "The band gap is indirect, from a point near k = (0.46, 0, 0) to a point near k = (0, 0, 0.4). The least direct gap lies at a point near k = (0, 0, 0.43). Here k is in the reciprocal axes of the conventional cell."], "on_the_method": {"known_error": "On compounds with a large volume per atom in our tests, it missed measured formation enthalpies by 0.06 eV per atom and volumes by 1.7% on average. Its competing phases and elements may have used any of our builds. Put on one zero, their energies agreed within 0.13 meV per atom in nine of ten, but about one magnetic run in fifty ended in another state."}}, "run_times": {"relaxation_and_ground_state": ["The learned potential PET-MAD, first guess at the structure, which DFT may not use (24 atoms): 14 s on 4 vCPUs (AMD EPYC).", "r²SCAN+rVV10 single point, 3 runs (24 atoms): from 19 s (16 k-points, spin-polarised) to 43 s (96 k-points) on 16 vCPUs (AMD EPYC), summing to 82 s.", "r²SCAN+rVV10 single point (24 atoms, 24 k-points): 35 s on 4 vCPUs (AMD EPYC).", "r²SCAN+rVV10 relaxation (24 atoms, 30 k-points, 8 steps): 57 s on 16 vCPUs (AMD EPYC).", "r²SCAN+rVV10 single point with band energies, 5 runs (24 atoms, 40 k-points): from 32 s (bands at 17 k-points) to 90 s (bands at 49 k-points) on 16 vCPUs, summing to 4.9 min.", "r²SCAN+rVV10+SOC single point with band energies (24 atoms, 24 k-points, bands at 16 k-points): 91 s on 16 vCPUs (AMD EPYC).", "Together these used 2.4 vCPU-hours."]}}